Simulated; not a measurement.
{"formula": "Cu3NbSe3S", "space_group": "R3m", "property": "Seebeck coefficient against doping and temperature", "of": {"carriers": "electrons"}, "method": {"name": "Boltzmann equation at a constant relaxation time, on r²SCAN's bands with spin–orbit coupling", "program": "The DFT code and BoltzTraP2 26.3.1", "known_error": "In our only tests with gaps over 1 eV in r²SCAN, on three oxides and TiCoSb, whose gaps reach 2.2 eV, it fell short of all 14 measured coefficients, typically by a third."}, "notes": ["BoltzTraP2 interpolated the bands from 165 k-points that symmetry leaves distinct, and misses further points near the edges by about 1 meV.", "Each mass is that of one parabolic band with as many electrons and the same conductivity or Seebeck coefficient.", "The values without an axis are for grains of all orientations side by side.", "While one sign of carrier conducts, the coefficient depends on how the relaxation time changes with energy, and not on its length. The second set of values has scattering in proportion to the density of states, which in doped crystals missed measurements by more, nearly always falling short, and sometimes had the wrong sign.", "The highest power factor is sought among the dopings of 10¹⁷ to 10²¹ per cm³ that give the coefficient the carriers' own sign, and leave the Fermi level within 0.5 eV of the gap.", "Doping only moves the Fermi level in the static crystal's bands, which is crude at 10²¹ per cm³. Phonon drag and polarons are left out, and whether the crystal can be so doped or so heated isn't calculated.", "The remaining notes are on the crystal's structure and ground state.", "r²SCAN puts Cu's and Ag's filled d levels too high, so such a compound's gap is typically 0.6 to 1.1 eV too narrow, and can close."], "values": {"net_doping_per_cm3": [1e+18, 1e+19, 1e+20, 1e+21], "seebeck_coefficient_microvolt_per_K": {"300 K": [-612, -415, -223, -74], "600 K": [-699, -500, -304, -122], "900 K": [-742, -544, -346, -155]}, "seebeck_coefficient_with_scattering_by_density_of_states_microvolt_per_K": {"300 K": [-562, -365, -178, -45], "600 K": [-648, -450, -255, -80], "900 K": [-692, -495, -298, -108]}, "seebeck_coefficient_by_axis_microvolt_per_K": {"a": {"300 K": [-612, -415, -223, -75], "600 K": [-699, -501, -304, -123], "900 K": [-742, -545, -347, -156]}, "c": {"300 K": [-612, -415, -223, -74], "600 K": [-698, -500, -303, -121], "900 K": [-740, -543, -345, -153]}}, "conductivity_over_relaxation_time_1e18_per_ohm_m_s": {"300 K": [0.024, 0.24, 2.4, 22], "600 K": [0.022, 0.22, 2.2, 20], "900 K": [0.019, 0.19, 1.9, 17]}, "conductivity_over_relaxation_time_by_axis_1e18_per_ohm_m_s": {"a": {"300 K": [0.025, 0.25, 2.5, 23], "600 K": [0.023, 0.23, 2.3, 21], "900 K": [0.02, 0.2, 2.0, 18]}, "c": {"300 K": [0.022, 0.22, 2.2, 20], "600 K": [0.02, 0.2, 2.0, 18], "900 K": [0.017, 0.17, 1.7, 15]}}, "undoped_seebeck_coefficient_microvolt_per_K": {"900 K": 80}, "undoped_seebeck_coefficient_with_scattering_by_density_of_states_microvolt_per_K": {"900 K": 300}, "undoped_seebeck_coefficient_by_axis_microvolt_per_K": {"a": {"900 K": 48}, "c": {"900 K": 146}}, "undoped_conductivity_over_relaxation_time_1e18_per_ohm_m_s": {"900 K": 0.00079}, "undoped_conductivity_over_relaxation_time_by_axis_1e18_per_ohm_m_s": {"a": {"900 K": 0.0008}, "c": {"900 K": 0.00077}}, "undoped_carriers_of_each_sign_per_cm3": {"900 K": 1.9e+16}, "fermi_level_above_the_conduction_band_bottom_eV": {"300 K": [-0.12, -0.06, 0.01, 0.13], "600 K": [-0.3, -0.18, -0.05, 0.11], "900 K": [-0.5, -0.32, -0.14, 0.08]}, "conductivity_mass_in_electron_masses": {"300 K": [1.2, 1.2, 1.2, 1.3], "600 K": [1.3, 1.3, 1.3, 1.4], "900 K": [1.5, 1.5, 1.5, 1.7]}, "seebeck_mass_in_electron_masses": {"300 K": [2.5, 2.5, 2.5, 2.6], "600 K": [2.5, 2.5, 2.4, 2.3], "900 K": [2.3, 2.3, 2.3, 2.1]}, "highest_power_factor_over_relaxation_time_1e10_W_per_m_K2_s": {"300 K": 14, "600 K": 32, "900 K": 41}, "doping_at_that_power_factor_per_cm3": {"300 K": 3e+20, "600 K": 6e+20, "900 K": 7e+20}, "seebeck_coefficient_at_that_power_factor_microvolt_per_K": {"300 K": -138, "600 K": -162, "900 K": -180}, "gap_of_these_bands_eV": 1.55}, "structure": {"cell": {"a": 7.883, "c": 9.884}, "sites": [["Cu", "9b", 0.1635, 0.8365, 0], ["Nb", "3a", 0, 0, 0.1702], ["Se", "9b", 0.1693, 0.8307, 0.2502], ["S", "3a", 0, 0, 0.9359]], "relaxed_in": "r²SCAN", "starting_structure": "a calculated one from the Open Quantum Materials Database"}, "ground_state": {"method": "r²SCAN", "program": "dft", "energy_above_hull_meV_per_atom": 0, "magnetic_order": "none"}, "notes_on_the_results": {"notes": ["The bands have a gap of 1.55 eV, against a gap of 1.57 eV without spin–orbit coupling.", "Within 0.3 eV of their bottom, the conduction bands have minima at the zone-boundary point k = (0.5, 0, 0.5) (3 valleys). Here k is in the reciprocal axes of the conventional cell. Valleys with a barrier of under 15 meV between them count as one.", "The undoped values hang on the gap, and the coefficient above all on the assumption that electrons and holes have the same relaxation time. At 900 K they hold only for a perfect crystal, since a real one's defects can outnumber so few carriers. At 300 and 600 K the gap is too wide for the sums to give them."]}, "run_times": {"this_property": ["r²SCAN+SOC single point with band energies, 3 runs (8 atoms, 54 k-points): from 13 s (bands at 25 k-points) to 39 s (bands at 145 k-points) on 16 vCPUs (AMD EPYC), summing to 66 s.", "BoltzTraP2, band interpolation and Boltzmann transport (8 atoms, 20 bands, 165 irreducible k-points): 9 s on 4 vCPUs (AMD EPYC).", "BoltzTraP2, band interpolation and search for valleys (8 atoms, 20 bands, 165 irreducible k-points): 3 s on 4 vCPUs (AMD EPYC).", "Together these used 18 vCPU-minutes."]}}